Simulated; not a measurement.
{"step": "Rh(C2H4)2(Cp)* → Rh(cyclo[CCHCHCHCH])(C2H4)2* + H*", "covered_by": "O*, 8 in the cell, or 5.1 a nm²", "abbreviations": {"Cp": "cyclopentadienyl, C5H5"}, "face": "Rh(111)", "about": "Part of a network of reactions for the thermal atomic layer deposition of Rh on itself. The slab was cut from the crystal at rev-vdW-DF2's lattice (a = 3.811 Å), and is 6.6 Å thick, with its lowest 50% of atoms held. In rev-vdW-DF2's tests of this slab with Cl, CO and an adatom, a finer k-mesh than the energies' moved an energy of adsorption by up to 0.01 eV (0.6%), a wider cell (where the site was the same) by 0.04 eV (2.1%), and more held layers by 0.06 eV (3.0%), where the percentages are of those energies' mean size. The clean slab has no moment in rev-vdW-DF2, but r²SCAN+rVV10 has a magnetic state that is 3 meV an atom lower, which isn't used.", "method": "Plane-wave PAW DFT in our DFT code. rev-vdW-DF2 made the structures and vibrations, from starts that learned potentials proposed, and r²SCAN+rVV10, optB88-vdW and RPBE are single points on those structures. optB88-vdW is close kin to rev-vdW-DF2, so their agreement shows little. RPBE has no dispersion, so it binds large fragments too weakly, to the slab and to each other. A star marks what is adsorbed. Energies are electronic, with no zero-point energy unless they say so. PET-MAD ran with D3 dispersion. The slab is Rh100, with its lowest 50 atoms held, in a cell of 1.57 nm² by 27.5 Å, with a dipole correction. Its k-mesh is 2×2 shifted for structures and 3×3 for energies, which are extrapolated from a Gaussian smearing of 0.2 eV. Each energy had a search for lower electronic states. rev-vdW-DF2's also tested for a magnet, and the other methods have spin only where it found one. In a bond or a structure the slab's atoms are marked (s) and the layer's (l), and z is from the slab's highest atom under the layer alone. Atoms count as bonded within 1.22 times the sum of their covalent radii plus 0.1 Å, and hollows of different stacking aren't told apart. Wavenumbers are with the slab held still, so by the reduced mass the stretch of a bond to one of its atoms is too low, by up to about half where that atom is much the lighter. The layer is held still too, so the stretch of a heavy atom's bond to one of its light atoms can be several times too low. The layer's copies are spectators, and whatever the equation names is added to them. Every structure has that same count, which stay whole on the slab but are arranged anew, and its energy is taken against the layer alone, as its own search arranged it, which needn't be the lowest way. What is added can squeeze the spectators into the rest of a small cell, which can cost more than on a wide face at this coverage. Only a metal atom that is added, bare or in a complex, may bond to spectators, and not if one of its ligands is their like. Any other bond to one counts as another species, and so as another step. Whether such a layer would form, or last at a process's temperature, isn't tested here. Each reactant and product is at its lowest found, in a cell of its own with the whole layer. But Rh(C2H4)2(Cp)* was sought by landing the free molecule, so a lower form may lie behind a barrier. A path may pass through such a form, and the values still count from the given one.", "the_layer_alone_in_rev-vdW-DF2": {"copies_by_their_bonds": {"O to 3 Rh": 8}}, "search": "The learned potential PET-MAD began 18 scans and 40 guesses with the bonds half made, tried tops in 64 further arrangements of the spectators, and refined the lowest. DFT tried 3 of its lowest paths, and a lower one may exist. Moves between sites, of the spectators too, are taken to be faster than the step.", "known_errors": ["Against 15 barriers of small molecules on Ru, Rh, Ir and NiAl, derived from measurements (three are those of functionals that match molecular beams, one of them RPBE), the mean absolute error was 0.41 eV (46% of the mean size) in rev-vdW-DF2, 0.50 (55%) in r²SCAN+rVV10, 0.35 (39%) in optB88-vdW and 0.16 (18%) in RPBE. On average rev-vdW-DF2 put the 7 from the gas 0.56 eV (77%) too low, the 5 splittings on the surface 0.29 eV (31%) too low and the 3 recombinations 0.28 eV (22%) too high. In rev-vdW-DF2, 29 differences between them of over 0.2 eV (0.87 on average) were 58% off, and 86% had the right sign. So rev-vdW-DF2 missed our pass mark (0.2 eV and 25%, with differences under 50% off and 85% right in sign). RPBE met it. Trends between faces are barely tested. No measured case had a halogen, a precursor or a large ligand, or was on Mo or a silicide.", "In all 26 whole reactions that were checked against tabulated enthalpies (of metal halides, carbonyls and RuO₄), all four methods put the way from the gaseous precursor to the film too far uphill, by a mean 1.6 to 1.9 eV a molecule (47% to 57% of the mean size). Their spread doesn't show this error, and how it's shared among the steps is unknown.", "That check is of clean faces. Among spectators only two values were checked, water's binding among O on Ru and CO's barrier to burning among O on Rh (with 0.44 of a layer, against the measured 0.5), and the mean absolute error was 0.18 eV (20% of the mean size) in rev-vdW-DF2, 0.33 (37%) in r²SCAN+rVV10, 0.18 (21%) in optB88-vdW and 0.27 (30%) in RPBE. These are too few for a pass.", "A lower arrangement may exist. A fragment that is no step's reactant has seldom had such a start.", "Of 161 random states and tops on covered faces, a search twice as long from another seed found one lower by over 0.1 eV for 29 (18%), by 1.12 eV at most, and only a higher one for 25. It found one for 1 of the 2 that had none.", "In 14 random cases with no spin in the narrower cells, VASP's r²SCAN+rVV10 gave the saddles' heights over their two ends within 0.008 eV of this program's on average (1.0% of their mean size), and 0.04 eV at worst."], "outcome": "The top is a saddle that was converged on DFT's forces, with a negative curvature along its mode. DFT relaxations from its two sides gave the structures before and after it. Those could stop at 0.05 eV/Å, so either may be a shelf and no true minimum.", "top_above_the_reactants_eV": {"covered": {"rev-vdW-DF2": 0.47, "r²SCAN+rVV10": 0.45, "optB88-vdW": 0.52, "RPBE": 0.85, "range": "0.40 eV, 70% of their mean size (0.07 eV without RPBE)"}, "clean": {"rev-vdW-DF2": 0.59, "r²SCAN+rVV10": 0.61, "optB88-vdW": 0.6, "RPBE": 0.58}}, "top_above_the_free_molecule_eV": {"covered": {"rev-vdW-DF2": -0.87, "r²SCAN+rVV10": -1.14, "optB88-vdW": -0.96, "RPBE": 0.82, "range": "1.96 eV, 207% of their mean size (0.27 eV without RPBE)", "signs": "differ, but only by RPBE's"}, "clean": {"rev-vdW-DF2": -0.82, "r²SCAN+rVV10": -1.17, "optB88-vdW": -0.78, "RPBE": 0.84}}, "rise_of_the_top_from_the_clean_face_eV": {"rev-vdW-DF2": -0.05, "r²SCAN+rVV10": 0.02, "optB88-vdW": -0.19, "RPBE": -0.02, "range": "0.21 eV, of values near zero (0.21 eV without RPBE)", "signs": "too near zero to tell"}, "rates": {"about": "By transition-state theory, at kT/h over the highest in free energy of the top and the two sides, with no tunnelling, diffusion or count of equivalent paths. Where two fragments meet, a constant is per site, and is to be multiplied by both coverages. The adsorbate's atoms vibrate harmonically on a rigid slab, with imaginary modes and those under 50 cm⁻¹ raised to that, which understates the entropy of what is loosely bound. They leave out the layer's own vibrations and the entropy of its arrangements. The products apart have no energy here, so no rise to them is counted.", "°C": [200, 300, 400], "forward": {"rev-vdW-DF2_zero_point_change_to_the_top_eV": -0.2, "rev-vdW-DF2_prefactor_over_the_top_at_300_°C_per_s": "1.6e+12", "log10_rate_constant_per_s": {"rev-vdW-DF2": [9.3, 9.8, 10.3], "r²SCAN+rVV10": [9.5, 10.0, 10.4], "optB88-vdW": [8.7, 9.4, 9.8], "RPBE": [5.2, 6.5, 7.4], "range": [4.3, 3.5, 3.0], "range_without_RPBE": [0.8, 0.6, 0.6]}}, "from_the_gas": {"about": "Of an ideal gas that is trapped at every collision, and then either leaves or takes this step, on 15 sites a nm². It assumes a free way to where the path begins, which may be a ready hole in the layer, so the real chance may be orders of magnitude lower.", "collisions_per_site_and_s_at_10_Pa": [5400.0, 4900.0, 4500.0], "log10_chance_per_collision_if_the_way_in_is_free": {"rev-vdW-DF2": [0.0, 0.0, 0.0], "r²SCAN+rVV10": [0.0, 0.0, 0.0], "optB88-vdW": [0.0, 0.0, 0.0], "RPBE": [-12.6, -11.2, -10.1], "range": [12.6, 11.2, 10.1], "range_without_RPBE": [0.0, 0.0, 0.0]}}}, "in_rev-vdW-DF2": {"apart": {"Rh(C2H4)2(Cp)*": "C to 1 Rh"}, "along_the_path": {"before": {"eV_against_the_top_on_the_structures_mesh": -0.37, "parting_C16–H17_Å": 1.13, "bonded": "C to 1 Rh"}, "top": {"eV_against_the_top_on_the_structures_mesh": 0.0, "parting_C16–H17_Å": 1.64, "bonded": "C to 1 Rh; H to 2 Rh"}, "after": {"eV_against_the_top_on_the_structures_mesh": -0.54, "parting_C16–H17_Å": 2.87, "bonded": "C to 2 Rh; H to 3 Rh"}}, "at_the_top": {"bonds_to_the_slab_Å": {"C16–Rh(s)": [2.03], "H17–Rh(s)": [1.87, 1.91]}, "own_bonds_Å": {"Rh1–C2": 2.16, "Rh1–C5": 2.17, "C2–C5": 1.4, "Rh1–C8": 2.17, "Rh1–C11": 2.17, "C8–C11": 1.4, "Rh1–C14": 2.19, "Rh1–C16": 2.3, "C14–C16": 1.45, "Rh1–C18": 2.22, "C16–C18": 1.46, "Rh1–C20": 2.28, "C18–C20": 1.43, "Rh1–C22": 2.26, "C14–C22": 1.44, "C20–C22": 1.42}, "bader_charge_e": 0.34, "bader_charges_e": {"Rh1": 0.53, "C2": -0.09, "C5": -0.09, "C8": -0.1, "C11": -0.09, "C14": -0.1, "C16": -0.18, "C18": -0.1, "C20": -0.06, "C22": -0.06}, "work_function_eV": {"the_layer_alone": 6.08, "with_it": 4.75}, "wavenumbers_cm-1": "749i 37 43 55 73 89 133 141 156 185 197 205 228 310 339 361 367 377 453 478 503 556 557 667 683 693 788 799 804 808 829 833 869 895 911 915 945 949 959 963 1002 1019 1046 1106 1153 1184 1186 1222 1227 1266 1309 1369 1401 1418 1431 1492 1502 3027 3031 3036 3037 3100 3104 3121 3124 3125 3128 3140 3153", "to_the_nearest_spectators_Å": ["H9–O(l) 2.33", "H4–O(l) 2.39", "H10–O(l) 2.45"], "structure_Å": "Rh1 0.00 0.00 3.76; C2 -1.36 -1.68 3.71; H3 -2.39 -1.33 3.81; H4 -1.15 -2.27 2.81; C5 -0.53 -1.81 4.84; H6 0.32 -2.49 4.80; H7 -0.90 -1.57 5.84; C8 -1.72 1.33 3.74; H9 -1.43 2.26 3.24; H10 -2.57 0.81 3.29; C11 -1.35 1.08 5.07; H12 -1.92 0.38 5.68; H13 -0.78 1.82 5.63; C14 1.87 -0.80 2.94; H15 1.97 -1.84 2.63; C16 1.52 0.31 2.06; H17 0.05 0.09 1.36; C18 1.45 1.47 2.94; H19 1.16 2.47 2.63; C20 1.93 1.11 4.23; H21 2.06 1.79 5.07; C22 2.19 -0.28 4.24; H23 2.56 -0.86 5.08; Rh(s) 1.36 0.27 0.04; Rh(s) -1.34 0.21 0.05; O(l) -1.35 3.41 1.22; O(l) -0.02 -3.65 1.23; O(l) -2.79 -0.54 1.25"}}, "doubts": ["The barrier to getting through the layer from the gas has no estimate here, and may be what limits this step."], "run_times": ["a search for a fragment's layers with the learned potential PET-MAD (133 atoms): 1,316 s on 16 vCPUs (AMD EPYC).", "anneals by molecular dynamics, and relaxations with a learned potential, and not DFT (108 atoms): 112 s on one shared H100.", "relaxations with a learned potential, and not DFT (108 atoms): 1 s on one shared H100.", "rev-vdW-DF2 relaxation of a slab in our DFT code, 4 runs (108 atoms): 73 to 109 s each on 16 vCPUs (AMD EPYC).", "rev-vdW-DF2 single point on a slab in our DFT code, with a search for lower electronic states, 4 runs (108 to 131 atoms): 65 to 1,399 s each on 16 vCPUs (AMD EPYC).", "a search for a fragment's poses with the learned potential PET-MAD (123 atoms): 1,338 s on 16 vCPUs (AMD EPYC).", "a search for a step's saddles with the learned potential PET-MAD, 2 runs (123 to 131 atoms): 2,070 to 2,639 s each on 16 vCPUs (AMD EPYC).", "a search for a fragment's poses among spectators with the learned potential PET-MAD (131 atoms): 349 s on 16 vCPUs (AMD EPYC).", "rev-vdW-DF2 search for a saddle and its ends in our DFT code, with the learned potential PET-MAD choosing the steps (131 atoms): 7,662 s on 16 vCPUs (Intel Xeon).", "r²SCAN+rVV10 single point on a slab in our DFT code, with a search for lower electronic states, 2 runs (108 to 131 atoms): 341 to 632 s each on 16 vCPUs (AMD EPYC).", "optB88-vdW single point on a slab in our DFT code, with a search for lower electronic states, 2 runs (108 to 131 atoms): 108 to 219 s each on 16 vCPUs (AMD EPYC).", "RPBE single point on a slab in our DFT code, with a search for lower electronic states, 2 runs (108 to 131 atoms): 83 to 158 s each on 16 vCPUs (AMD EPYC).", "rev-vdW-DF2 force constants of an adsorbate by finite differences in our DFT code, 4 runs (131 atoms): 1,413 to 5,842 s each on 16 vCPUs (AMD EPYC, Intel Xeon)."]}